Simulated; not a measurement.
{"formula": "MoSeS", "space_group": "P-3m1", "property": "lattice thermal conductivity", "of": {"temperature_K": 600}, "method": {"name": "the phonons' Boltzmann equation with three-phonon, four-phonon and isotope scattering, and wave-like tunnelling between branches, on forces from r²SCAN+rVV10", "program": "The DFT code, phono3py 4.13 and FourPhonon 1.3, with our own scripts for the force constants", "known_error": "In our test of r²SCAN+rVV10 near 300 K on 14 crystals of layers or chains, and none of molecules, it was typically a factor of 1.4 from the measured value, and mostly too high."}, "notes": ["Se and S are ordered here on sites with like surroundings, over which a real sample may mix them at random. The conductivity is the ordered model's. Scattering by disorder is left out, so the disordered alloy's may be several times lower, above all where it mixes unlike masses.", "The conductivity is a mean over directions, for the perfect lattice as it is at 0 K, whether or not that survives to this temperature.", "The force constants were fitted to the forces in 124 randomly displaced supercells, with Born charges found by perturbation theory with r²SCAN.", "Across weak bonds the value is the least sure: in three layered crystals, other random supercells moved it by 11 to 24%, and the ratio of the best direction to the worst by up to 37%.", "The strongest bonds set the cubic forces' share, which says little of a loosely held atom.", "The carriers' medians are weighted by the heat that each mode carries, and that of the free path needn't be the product of the other two. These medians follow whichever modes still carry the heat, so more scattering can raise them.", "The carriers' speed along a direction is only its part that way, and the figures that name no direction are of the mean.", "Branches are counted from the lowest at each wavevector.", "The phonons' mesh has 2,205 wavevectors, and a listed mode's share of the heat is that of all its equivalent wavevectors together. The modes nearest Γ also stand for the longer waves that the mesh misses, so their shares, and those of the lowest frequencies, depend on the mesh.", "The grains' walls are taken to scatter every phonon. The values by axis within one grain have the bulk crystal's tunnelling.", "Wavevectors q are in the reciprocal axes of the conventional cell."], "caution": "Some of these results are doubtful; see the notes after them.", "values": {"conductivity_W_per_m_K": 22, "conductivity_by_axis_W_per_m_K": {"a": 32, "b": 32, "c": 1.3}, "isotopically_pure_conductivity_W_per_m_K": 23, "conductivity_in_100_nm_grains_W_per_m_K": 13, "conductivity_by_axis_within_one_100_nm_grain_W_per_m_K": {"a": 19, "b": 19, "c": 0.56}, "frequency_below_which_heat_is_carried_in_100_nm_grains_cm-1": {"50%": 97, "90%": 155}, "percent_of_heat_by_the_lowest_three_branches_in_100_nm_grains": 48, "lattice_thermal_diffusivity_mm2_per_s": 11, "isochoric_heat_capacity_MJ_per_m3_K": 2.07, "heat_carriers": {"median_free_path_nm": 63, "median_speed_km_per_s": 3.1, "median_lifetime_ps": 16, "percent_of_heat_capacity_that_carries_half_the_heat": 3.6}, "heat_carriers_along_the_best_direction": {"median_speed_km_per_s": 2.8, "median_lifetime_ps": 16, "percent_of_heat_capacity_that_carries_half_the_heat": 2.4}, "heat_carriers_along_the_worst_direction": {"median_speed_km_per_s": 1.6, "median_lifetime_ps": 54, "percent_of_heat_capacity_that_carries_half_the_heat": 0.07}, "frequency_below_which_heat_is_carried_cm-1": {"50%": 86, "90%": 145}, "percent_of_heat_by_frequency_cm-1": {"0 to 40": 17, "40 to 60": 13, "60 to 80": 14, "80 to 100": 19, "100 to 120": 13, "120 to 140": 10, "140 to 160": 7, "160 to 180": 3, "over 180": 3}, "percent_of_heat_by_branch": {"1": 16, "2": 16, "3": 17, "4": 16, "5": 19, "6": 14, "7 to 18": 3}, "modes_that_carry_the_most_heat": [{"branch": 3, "at": "q = (1/21, 0, 0)", "equivalent_wavevectors": 6, "frequency_cm-1": 34, "speed_km_per_s": 5.9, "lifetime_ps": 77, "percent_of_heat": 2.7}, {"branch": 4, "at": "q = (0, 1/21, 1/5)", "equivalent_wavevectors": 6, "frequency_cm-1": 35, "speed_km_per_s": 5.6, "lifetime_ps": 67, "percent_of_heat": 1.9}, {"branch": 4, "at": "q = (1/21, 0, 1/5)", "equivalent_wavevectors": 6, "frequency_cm-1": 35, "speed_km_per_s": 5.6, "lifetime_ps": 63, "percent_of_heat": 1.7}, {"branch": 5, "at": "q = (1/21, 1/21, 1/5)", "equivalent_wavevectors": 12, "frequency_cm-1": 58, "speed_km_per_s": 5.5, "lifetime_ps": 33, "percent_of_heat": 1.4}, {"branch": 2, "at": "q = (1/21, 0, 0)", "equivalent_wavevectors": 6, "frequency_cm-1": 21, "speed_km_per_s": 3.6, "lifetime_ps": 82, "percent_of_heat": 1.1}, {"branch": 5, "at": "q = (1/21, 1/21, 2/5)", "equivalent_wavevectors": 12, "frequency_cm-1": 60, "speed_km_per_s": 5.3, "lifetime_ps": 28, "percent_of_heat": 1.0}, {"branch": 5, "at": "q = (0, 1/21, 2/5)", "equivalent_wavevectors": 6, "frequency_cm-1": 38, "speed_km_per_s": 4.8, "lifetime_ps": 54, "percent_of_heat": 0.9}, {"branch": 5, "at": "q = (1/21, 1/21, 0)", "equivalent_wavevectors": 6, "frequency_cm-1": 58, "speed_km_per_s": 5.6, "lifetime_ps": 35, "percent_of_heat": 0.8}], "heat_capacity_weighted_anharmonic_linewidth_percent_of_frequency": 0.53, "cubic_forces_at_classical_thermal_displacements_percent_of_harmonic": 16, "four_phonon_percent_of_heat_carrying_phonons_scattering": 3, "tunnelling_percent_of_conductivity": 0}, "structure": {"cell": {"a": 3.238, "c": 12.775}, "sites": [["Mo", "2d", "1/3", "2/3", 0.2401], ["Se", "2d", "1/3", "2/3", 0.6276], ["S", "2d", "1/3", "2/3", 0.8791]], "relaxed_in": "r²SCAN+rVV10", "starting_structure": "a calculated one from the Open Quantum Materials Database"}, "ground_state": {"method": "r²SCAN+rVV10", "program": "dft", "energy_above_hull_meV_per_atom": 10, "magnetic_order": "none"}, "notes_on_the_results": {"notes": ["The conductivity would be 5% higher without four-phonon scattering, and 21% lower in the relaxation-time approximation.", "Our own correction for the longest sound waves, which phono3py's mesh samples poorly, gives 5% of the conductivity.", "By the fitted force constants, the lowest optical mode at Γ is 27 cm⁻¹, moving the atoms mostly perpendicular to c, with 46% of its kinetic energy on Mo, 38% on Se and 15% on S; and the lowest mode of the waves that double the cell, at A, is 18 cm⁻¹, moving the atoms mostly perpendicular to c, with 46% of its kinetic energy on Mo, 39% on Se and 15% on S. Under 40 cm⁻¹ the fit can be off by tens of cm⁻¹, and can hide a weak instability.", "A separate calculation of its harmonic spectrum, by frozen waves, found no imaginary mode at its own wavevectors.", "The remaining notes are on the crystal's structure and ground state.", "At its size, the gap in r²SCAN+rVV10 is typically 20 to 40% too narrow, by our tests, and can be under half the real one."]}, "run_times": {"this_property": ["Drawing of randomly displaced supercells: 1 s on 4 vCPUs (AMD EPYC).", "r²SCAN+rVV10 single point, 94 runs: from 8 s (30 atoms, 12 k-points) to 22 s (30 atoms, 20 k-points) on 16 vCPUs, summing to 19 min.", "r²SCAN+rVV10 single point, 34 runs: from 13 s (18 atoms, 18 k-points) to 23 s (24 atoms, 15 k-points) on 4 vCPUs (AMD EPYC), summing to 9.7 min.", "r²SCAN DFPT permittivity and Born charges with their ground state (6 atoms, 225 k-points, further k-points of its own for the field's response): 11 s on 16 vCPUs (AMD EPYC).", "phono3py and FourPhonon, phonon Boltzmann transport with three-phonon scattering and randomly sampled four-phonon processes, after a fit of force constants to given forces (6 atoms, 2,205 three-phonon q-points): 3.6 min on 16 vCPUs (Intel Xeon).", "Together these used 6.7 vCPU-hours."]}}